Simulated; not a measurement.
{"material": "amorphous SiO₂/largely crystalline HfO₂ with an oxide layer of Nb, at 10.9×10¹⁴ cations/cm²", "family": "thinner and thicker dipole layers between amorphous silica and largely crystalline hafnia", "design": {"dopant": "Nb", "codopant": null, "share": 50, "cations": 12}, "added_cations_1e14_per_cm2": {"Nb": 10.88}, "method": "Learned potentials made this structure. NEP89 quenched the two films, and PET-MAD relaxed them, and then, with every mass set to 25 u, melted the middle of the stack at 5000 K, held it at 3200 K for 4.5 ps, cooled it to 1400 K in 9 ps and then to 100 K, and relaxed it. r²SCAN at 500 eV (PAW, Γ point, dipole correction) then relaxed it for up to 12 steps, towards 0.12 eV/Å. Atoms tagged 0 stayed where the potentials put them, and those tagged 2 moved as one body. The undoped stacks' and crystalline oxides' values were calculated beforehand in the DFT code, with the same PAW files. A threshold shift is the vacuum step of a blank, which is the same stack with a layer of HfO₂, less this stack's. The blank's layer has as many cations as this one. What HSE06 adds to the blank is taken from a blank with eight. No cell was tested for whether bonds still join the silica to the hafnia.", "check_against_measurements": "At this dose the method failed its check. With La, Al and Y, mean shifts from the blank were 0.37 V off, where predicting no shift gives 0.29, though the three came out in the measured order. From the stack with no layer, which wasn't the check's zero, they were 0.20 V off. The measured values were interpolated or scaled from other doses, and the other elements and quantities are unchecked at this one. No measured shift was compared for Nb.", "limits": "There is no silicon channel, gate metal or fixed charge, and the layer was put at the interface by hand. The potentials have no explicit long-range electrostatics. PET-MAD's energies favour large dipoles more than r²SCAN's do, so it probably exaggerates differences between layers. The slab's free faces can set its gap. The melt's height is fixed by an assumed volume for each oxide, which the added thickness mostly repeats.", "note": "This is one small glass. Its step scatters from glass to glass by 0.6 to 1.2 V, depending on the layer, so only the mean of many is a prediction. A state's shares are as the DFT code divides it among the atoms, and another division would give other shares.", "zero_of_the_shifts": "The blank only adds HfO₂ to HfO₂, which should shift nothing, yet its vacuum step lies 0.41 ± 0.05 V from that of the stack with no layer, for an unknown cause. So the zero of these shifts is unsure by about that much, and those from the blank were mostly more negative than the measured ones.", "threshold_shift_of_all_cells_V": {"mean": -0.447, "standard_error": 0.063, "cells": 127, "mean_from_the_stack_with_no_layer": -0.03}, "r2SCAN": {"vacuum_step_hafnia_less_silica_eV": -1.188, "slab_gap_eV": 3.034, "highest_filled_state_shares": {"O": 0.94, "Si": 0.0, "Hf": 0.05, "Nb": 0.01}, "lowest_empty_state_shares": {"O": 0.32, "Si": 0.02, "Hf": 0.0, "Nb": 0.65}, "threshold_shift_V": -0.42, "largest_force_left_eV_per_angstrom": 0.07, "dopants": {"Nb": {"effective_coordination_number": 4.79, "oxygen_bond_angstrom": 1.922, "share_of_its_oxygens_on_Si": 0.33, "share_of_its_oxygens_on_Hf": 0.37}}, "Si_O_Si_bridges": 40, "oxygens_on_one_Si": 16, "O_O_bonds": 0}, "structure_from_the_learned_potentials": {"cell_angstrom": [10.5, 10.5, 32.0], "elements": "O Si O O O O Si O O O Si O O O Si O O Si O Si O Si O O O Si O Si Si O Si Si O O O O Si O O O O O Si O O O O O Si Si Si Si O O O O O O O O Si O O Si Si Si O O Si O Si O Hf O O O Hf Hf Hf O O O Hf Hf O O O Hf Hf O O Hf O O O O Hf O O Hf Hf Hf O O O O O O Hf O Hf O O O O O Hf O Hf Hf O Hf O Hf O O O O O O Hf O Hf O O O O O Hf Hf O O O O O O O O O O Nb O O Nb O O Nb O O Nb O Nb O O O O Nb O O Nb O O Nb O O O Nb O Nb O Nb O Nb O O O", "tags": "101011110110010110111010100010111101110000100001001010100100000101101100222222211122122112121111122112221122211121212121212121212211221212111211111111111111111111111111111111111111111111", "positions_angstrom": [[6.722, 3.642, 18.329], [9.276, 6.598, 9.043], [1.254, 10.168, 10.166], [2.996, 5.014, 5.326], [7.844, 2.127, 11.41], [6.058, 9.511, 19.14], [10.24, 4.991, 12.777], [9.184, 0.096, 10.512], [1.563, 6.036, 7.057], [8.577, 6.294, 10.447], [0.159, 0.425, 11.069], [9.256, 2.443, 7.61], [2.486, 1.594, 9.05], [5.147, 8.707, 12.603], [8.118, 1.306, 7.499], [7.724, 8.243, 12.15], [7.049, 2.567, 13.884], [5.619, 5.34, 8.597], [3.399, 0.859, 11.368], [2.728, 0.303, 9.997], [2.14, 2.732, 19.564], [3.418, 9.474, 7.58], [0.667, 2.466, 15.074], [8.483, 7.932, 8.524], [4.741, 1.303, 13.714], [4.455, 5.193, 6.029], [5.246, 6.572, 5.666], [1.819, 4.564, 6.393], [6.568, 9.37, 12.311], [4.248, 5.209, 7.687], [2.748, 4.281, 19.492], [1.005, 3.436, 10.473], [8.29, 9.962, 20.561], [0.409, 4.685, 11.322], [0.328, 7.123, 8.989], [2.321, 7.978, 13.332], [6.317, 1.191, 14.218], [2.604, 3.429, 10.899], [0.644, 3.569, 8.898], [4.739, 2.2, 7.743], [10.146, 8.079, 6.615], [4.772, 8.794, 7.004], [8.136, 6.703, 11.947], [6.522, 4.073, 8.078], [7.016, 1.912, 6.465], [3.622, 9.763, 9.183], [6.17, 6.789, 8.125], [6.599, 10.301, 10.968], [5.922, 2.996, 6.987], [5.887, 7.631, 6.751], [7.723, 0.833, 10.428], [8.675, 8.676, 7.099], [9.248, 1.357, 13.6], [8.685, 10.321, 7.148], [0.376, 2.049, 11.053], [0.257, 4.085, 6.29], [2.465, 3.141, 6.914], [9.084, 3.892, 12.971], [2.119, 8.528, 7.433], [7.323, 1.287, 8.914], [10.026, 3.853, 7.744], [3.101, 0.407, 6.847], [5.366, 3.873, 5.727], [5.44, 5.25, 11.758], [0.922, 7.451, 7.496], [8.345, 2.5, 12.911], [5.184, 3.631, 12.023], [9.201, 5.213, 8.144], [1.622, 3.741, 14.762], [5.388, 5.356, 10.157], [3.167, 1.871, 7.595], [7.318, 8.254, 6.261], [9.624, 2.382, 25.145], [8.269, 9.386, 26.605], [3.019, 5.882, 26.615], [8.269, 5.881, 26.606], [9.637, 5.881, 25.138], [6.968, 4.129, 26.244], [9.637, 9.383, 25.136], [6.864, 5.809, 22.876], [6.314, 7.903, 21.681], [9.964, 0.781, 21.564], [1.722, 7.631, 26.245], [6.974, 7.632, 26.236], [9.426, 5.856, 22.992], [8.211, 0.646, 24.655], [5.819, 2.384, 26.673], [8.115, 0.811, 22.473], [5.383, 5.921, 21.456], [2.961, 4.124, 24.664], [0.857, 4.017, 21.349], [1.714, 0.634, 26.252], [3.771, 6.729, 17.886], [4.011, 9.293, 22.926], [3.587, 4.456, 20.905], [1.743, 5.588, 19.439], [10.353, 9.289, 21.136], [0.567, 2.382, 26.674], [5.49, 4.129, 24.86], [3.054, 0.845, 19.081], [2.565, 4.098, 22.64], [4.385, 5.882, 25.142], [0.241, 4.129, 24.862], [5.829, 5.887, 26.665], [1.295, 7.698, 20.776], [6.772, 2.328, 23.101], [2.973, 7.634, 24.66], [5.489, 0.636, 24.86], [4.373, 2.383, 25.151], [4.894, 1.938, 19.303], [2.664, 7.642, 22.529], [4.043, 5.877, 23.041], [5.83, 9.38, 26.666], [1.385, 8.055, 17.604], [5.5, 7.634, 24.848], [6.104, 4.052, 21.307], [6.968, 0.635, 26.243], [9.321, 2.557, 23.006], [4.384, 9.384, 25.144], [5.097, 9.283, 20.851], [3.01, 2.385, 26.633], [8.043, 7.468, 22.601], [8.212, 4.123, 24.656], [7.848, 3.991, 22.587], [0.578, 5.885, 26.669], [3.94, 0.616, 21.035], [3.018, 9.385, 26.616], [4.08, 2.476, 22.949], [0.241, 0.636, 24.861], [2.96, 0.646, 24.666], [5.481, 2.108, 21.491], [1.543, 5.947, 22.703], [1.716, 4.129, 26.251], [8.261, 2.384, 26.624], [1.407, 9.346, 22.672], [0.252, 7.633, 24.852], [2.367, 0.573, 14.599], [8.224, 7.634, 24.651], [2.652, 0.437, 22.59], [0.128, 5.927, 21.227], [9.066, 9.334, 22.957], [0.577, 9.379, 26.667], [4.254, 6.073, 12.421], [6.242, 6.182, 19.6], [2.673, 3.144, 13.614], [3.997, 6.284, 15.131], [7.283, 1.171, 18.197], [0.168, 9.763, 15.37], [9.285, 7.48, 21.024], [8.765, 5.077, 18.296], [0.404, 0.69, 14.274], [0.8, 4.902, 13.984], [3.962, 0.986, 17.189], [3.671, 2.565, 12.202], [4.233, 9.068, 15.213], [1.44, 0.504, 17.762], [2.579, 7.522, 18.943], [10.12, 9.279, 19.126], [5.158, 3.435, 16.22], [7.252, 6.2, 18.099], [6.879, 5.735, 12.316], [0.54, 2.156, 20.892], [6.235, 0.208, 21.855], [3.789, 4.261, 18.288], [3.341, 9.303, 19.264], [9.949, 2.494, 19.285], [3.933, 7.555, 13.671], [1.542, 0.477, 20.558], [3.892, 7.423, 20.872], [0.273, 9.681, 17.379], [7.899, 7.959, 18.022], [2.486, 4.3, 15.97], [3.99, 0.323, 15.376], [6.963, 10.376, 13.543], [9.457, 6.402, 12.835], [8.994, 10.264, 17.172], [5.787, 2.13, 17.613], [6.101, 5.864, 16.701], [8.337, 3.431, 19.411], [7.686, 2.231, 20.77], [4.244, 5.067, 16.552], [8.863, 4.617, 20.817], [7.903, 9.793, 18.75], [0.565, 10.43, 12.558], [1.63, 2.189, 22.612], [6.02, 0.926, 15.793]]}, "structure_after_r2SCAN": {"cell_angstrom": [10.5, 10.5, 32.0], "elements": "O Si O O O O Si O O O Si O O O Si O O Si O Si O Si O O O Si O Si Si O Si Si O O O O Si O O O O O Si O O O O O Si Si Si Si O O O O O O O O Si O O Si Si Si O O Si O Si O Hf O O O Hf Hf Hf O O O Hf Hf O O O Hf Hf O O Hf O O O O Hf O O Hf Hf Hf O O O O O O Hf O Hf O O O O O Hf O Hf Hf O Hf O Hf O O O O O O Hf O Hf O O O O O Hf Hf O O O O O O O O O O Nb O O Nb O O Nb O O Nb O Nb O O O O Nb O O Nb O O Nb O O O Nb O Nb O Nb O Nb O O O", "tags": "101011110110010110111010100010111101110000100001001010100100000101101100222222211122122112121111122112221122211121212121212121212211221212111211111111111111111111111111111111111111111111", "positions_angstrom": [[6.014, 3.562, 18.439], [9.276, 6.598, 9.043], [1.178, 10.157, 10.091], [2.996, 5.014, 5.326], [7.621, 2.044, 11.422], [5.386, 9.461, 19.174], [10.001, 4.862, 12.773], [9.067, 0.029, 10.496], [1.563, 6.036, 7.057], [8.518, 6.312, 10.428], [0.055, 0.353, 11.02], [9.256, 2.443, 7.61], [2.486, 1.594, 9.05], [4.96, 8.558, 12.571], [8.118, 1.306, 7.499], [7.562, 8.175, 12.181], [6.84, 2.404, 13.963], [5.619, 5.34, 8.597], [3.275, 0.812, 11.386], [2.667, 0.28, 9.976], [1.49, 2.537, 19.537], [3.418, 9.474, 7.58], [0.365, 2.279, 14.986], [8.483, 7.932, 8.524], [4.479, 1.194, 13.746], [4.455, 5.193, 6.029], [5.246, 6.572, 5.666], [1.819, 4.564, 6.393], [6.366, 9.271, 12.315], [4.248, 5.209, 7.687], [2.114, 4.081, 19.51], [0.877, 3.383, 10.492], [7.542, 9.76, 20.636], [0.17, 4.586, 11.313], [0.328, 7.123, 8.989], [2.13, 7.851, 13.197], [6.036, 1.061, 14.29], [2.444, 3.379, 10.996], [0.644, 3.569, 8.898], [4.739, 2.2, 7.743], [10.146, 8.079, 6.615], [4.772, 8.794, 7.004], [7.996, 6.652, 11.923], [6.522, 4.073, 8.078], [7.016, 1.912, 6.465], [3.622, 9.763, 9.183], [6.17, 6.789, 8.125], [6.475, 10.214, 10.97], [5.922, 2.996, 6.987], [5.887, 7.631, 6.751], [7.602, 0.754, 10.432], [8.675, 8.676, 7.099], [9.006, 1.165, 13.505], [8.685, 10.321, 7.148], [0.24, 1.978, 11.007], [0.257, 4.085, 6.29], [2.465, 3.141, 6.914], [8.85, 3.76, 12.999], [2.119, 8.528, 7.433], [7.323, 1.287, 8.914], [10.026, 3.853, 7.744], [3.101, 0.407, 6.847], [5.366, 3.873, 5.727], [5.315, 5.147, 11.739], [0.922, 7.451, 7.496], [8.105, 2.367, 12.937], [5.06, 3.528, 12.02], [9.201, 5.213, 8.144], [1.32, 3.562, 14.746], [5.292, 5.309, 10.14], [3.167, 1.871, 7.595], [7.318, 8.254, 6.261], [8.774, 2.18, 25.206], [7.419, 9.184, 26.666], [2.168, 5.68, 26.676], [7.419, 5.679, 26.668], [8.787, 5.679, 25.199], [6.117, 3.927, 26.305], [8.787, 9.181, 25.197], [6.083, 5.616, 22.919], [5.516, 7.722, 21.761], [9.238, 0.615, 21.586], [0.872, 7.429, 26.306], [6.124, 7.43, 26.297], [8.626, 5.669, 23.04], [7.36, 0.444, 24.716], [4.969, 2.182, 26.734], [7.362, 0.612, 22.53], [4.606, 5.712, 21.524], [2.111, 3.922, 24.725], [0.146, 3.814, 21.304], [0.864, 0.432, 26.313], [3.033, 6.59, 17.844], [3.214, 9.088, 22.952], [2.854, 4.222, 20.981], [1.126, 5.396, 19.432], [9.582, 9.098, 21.167], [-0.284, 2.18, 26.735], [4.64, 3.927, 24.921], [2.404, 0.645, 19.067], [1.767, 3.893, 22.681], [3.534, 5.68, 25.203], [-0.609, 3.927, 24.923], [4.979, 5.685, 26.726], [0.513, 7.487, 20.787], [5.964, 2.12, 23.154], [2.123, 7.432, 24.722], [4.638, 0.434, 24.921], [3.522, 2.181, 25.212], [4.226, 1.757, 19.326], [1.869, 7.439, 22.558], [3.235, 5.69, 23.091], [4.98, 9.178, 26.727], [0.59, 7.894, 17.764], [4.649, 7.432, 24.909], [5.345, 3.853, 21.355], [6.117, 0.433, 26.304], [8.502, 2.336, 23.12], [3.534, 9.182, 25.205], [4.372, 9.112, 20.874], [2.16, 2.183, 26.694], [7.251, 7.287, 22.649], [7.361, 3.921, 24.717], [7.058, 3.777, 22.653], [-0.273, 5.683, 26.73], [3.203, 0.438, 21.065], [2.168, 9.183, 26.677], [3.27, 2.257, 23.012], [-0.61, 0.434, 24.922], [2.109, 0.444, 24.726], [4.706, 1.924, 21.563], [0.737, 5.741, 22.736], [0.866, 3.927, 26.312], [7.411, 2.182, 26.685], [0.631, 9.161, 22.689], [-0.599, 7.431, 24.913], [2.078, 0.347, 14.577], [7.374, 7.432, 24.712], [1.892, 0.247, 22.624], [-0.694, 5.688, 21.293], [8.282, 9.141, 23.018], [-0.274, 9.177, 26.728], [4.116, 5.92, 12.435], [5.529, 6.052, 19.702], [2.494, 3.026, 13.699], [3.539, 6.107, 15.111], [6.782, 1.196, 18.317], [-0.294, 9.641, 15.374], [8.503, 7.284, 21.064], [8.118, 4.919, 18.505], [0.132, 0.496, 14.236], [0.572, 4.753, 13.957], [3.464, 0.709, 17.194], [3.525, 2.493, 12.272], [4.002, 8.873, 15.179], [0.801, 0.345, 17.76], [1.864, 7.311, 19.016], [9.385, 9.298, 19.166], [4.589, 3.26, 16.307], [6.631, 6.043, 18.267], [6.758, 5.65, 12.261], [-0.147, 1.93, 20.848], [5.478, 0.013, 21.899], [3.237, 4.139, 18.38], [2.667, 9.105, 19.314], [9.25, 2.273, 19.287], [3.705, 7.409, 13.645], [0.85, 0.28, 20.548], [3.11, 7.203, 20.889], [-0.406, 9.538, 17.384], [7.248, 7.813, 18.18], [2.008, 4.131, 16.055], [3.685, 0.117, 15.382], [6.677, 10.253, 13.596], [9.267, 6.294, 12.857], [8.301, 10.04, 17.119], [5.165, 2.014, 17.667], [5.53, 5.725, 16.815], [7.596, 3.147, 19.463], [6.952, 2.029, 20.865], [3.685, 4.994, 16.632], [8.133, 4.322, 20.921], [7.239, 9.687, 18.794], [0.413, 10.308, 12.499], [0.838, 1.985, 22.626], [5.655, 0.804, 15.858]]}, "run_times": ["melt and quench of 2 cells with the learned potential PET-MAD, 64 runs (186 atoms): 3,165 to 6,610 s each on 4 vCPUs (AMD EPYC, Intel Xeon).", "r²SCAN relaxation, 128 runs (186 atoms): 113 to 1,153 s each on 16 vCPUs (AMD EPYC, Intel Xeon).", "HSE06 single point, 4 runs (186 atoms): 591 to 1,228 s each on 16 vCPUs (AMD EPYC, Intel Xeon)."]}